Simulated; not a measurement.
{"formula": "CuZnGaSe3", "space_group": "Cm", "property": "lattice thermal conductivity", "of": {"temperature_K": 600}, "method": {"name": "the phonons' Boltzmann equation with three-phonon, four-phonon and isotope scattering, and wave-like tunnelling between branches, on forces from r²SCAN", "program": "The DFT code, phono3py 4.13 and FourPhonon 1.3, with our own scripts for the force constants", "known_error": "In our test of r²SCAN near 300 K on 7 crystals with such strongly damped phonons, it was typically a factor of 1.4 from the measured value, and mostly too low."}, "notes": ["The crystal is taken as perfectly ordered, and any mixing of its elements on one kind of site, as in a solid solution, would usually lower the conductivity, and greatly if their masses differ widely.", "The conductivity is a mean over directions, for the perfect lattice as it is at 0 K, whether or not that survives to this temperature.", "The force constants were fitted to the forces in 244 randomly displaced supercells, with Born charges found by perturbation theory with r²SCAN.", "The strongest bonds set the cubic forces' share, which says little of a loosely held atom.", "The carriers' medians are weighted by the heat that each mode carries, and that of the free path needn't be the product of the other two. These medians follow whichever modes still carry the heat, so more scattering can raise them.", "Branches are counted from the lowest at each wavevector.", "The phonons' mesh has 2,210 wavevectors, and a listed mode's share of the heat is that of all its equivalent wavevectors together. The modes nearest Γ also stand for the longer waves that the mesh misses, so their shares, and those of the lowest frequencies, depend on the mesh. The four-phonon rates are sampled at random, so the lifetime and share of a mode that is scattered mostly that way can be far off.", "Tunnelling between branches is in the conductivity, and is left out of the shares of the heat and of the medians.", "The grains' walls are taken to scatter every phonon. The values by axis within one grain have the bulk crystal's tunnelling.", "An element's sites are numbered in the order in which the structure lists them.", "Wavevectors q are in the reciprocal axes of the conventional cell.", "The remaining notes are on the crystal's structure and ground state.", "r²SCAN puts Cu's and Ag's filled d levels too high, so such a compound's gap is typically 0.6 to 1.1 eV too narrow, and can close."], "caution": "Some of these results are doubtful; see the notes after them.", "values": {"conductivity_W_per_m_K": 3.6, "conductivity_by_axis_W_per_m_K": {"a": 3.5, "b": 3.8, "c": 3.3}, "principal_conductivities_W_per_m_K": [3.3, 3.6, 3.8], "isotopically_pure_conductivity_W_per_m_K": 3.6, "conductivity_in_100_nm_grains_W_per_m_K": 2.1, "conductivity_by_axis_within_one_100_nm_grain_W_per_m_K": {"a": 2.1, "b": 2.4, "c": 1.9}, "frequency_below_which_heat_is_carried_in_100_nm_grains_cm-1": {"50%": 47, "90%": 101}, "percent_of_heat_by_the_lowest_three_branches_in_100_nm_grains": 73, "lattice_thermal_diffusivity_mm2_per_s": 1.9, "isochoric_heat_capacity_MJ_per_m3_K": 1.84, "heat_carriers": {"median_free_path_nm": 57, "median_speed_km_per_s": 2.4, "median_lifetime_ps": 23, "percent_of_heat_capacity_that_carries_half_the_heat": 0.59}, "frequency_below_which_heat_is_carried_cm-1": {"50%": 34, "90%": 82}, "percent_of_heat_by_frequency_cm-1": {"0 to 20": 19, "20 to 40": 41, "40 to 60": 22, "60 to 80": 9, "80 to 100": 4, "100 to 120": 3, "over 120": 3}, "percent_of_heat_by_branch": {"1": 34, "2": 28, "3": 21, "4": 4, "5": 2, "6": 2, "7 to 18": 8}, "modes_that_carry_the_most_heat": [{"branch": 3, "at": "q = (1/5, 0, 0)", "equivalent_wavevectors": 2, "frequency_cm-1": 26, "speed_km_per_s": 4.5, "lifetime_ps": 66, "percent_of_heat": 2.1}, {"branch": 3, "at": "q = (0, 0, 1/13)", "equivalent_wavevectors": 2, "frequency_cm-1": 23, "speed_km_per_s": 4.6, "lifetime_ps": 63, "percent_of_heat": 2.0}, {"branch": 3, "at": "q = (0, 1/17, 0)", "equivalent_wavevectors": 2, "frequency_cm-1": 23, "speed_km_per_s": 4.5, "lifetime_ps": 64, "percent_of_heat": 1.9}, {"branch": 2, "at": "q = (0, 0, 1/13)", "equivalent_wavevectors": 2, "frequency_cm-1": 13, "speed_km_per_s": 2.5, "lifetime_ps": 180, "percent_of_heat": 1.7}, {"branch": 3, "at": "q = (1/5, 1/17, 0)", "equivalent_wavevectors": 4, "frequency_cm-1": 31, "speed_km_per_s": 4.1, "lifetime_ps": 39, "percent_of_heat": 1.7}, {"branch": 1, "at": "q = (0, 1/17, 0)", "equivalent_wavevectors": 2, "frequency_cm-1": 9, "speed_km_per_s": 1.8, "lifetime_ps": 330, "percent_of_heat": 1.7}, {"branch": 1, "at": "q = (0, 0, 1/13)", "equivalent_wavevectors": 2, "frequency_cm-1": 12, "speed_km_per_s": 2.5, "lifetime_ps": 180, "percent_of_heat": 1.6}, {"branch": 3, "at": "q = (0, 1/17, 1/13)", "equivalent_wavevectors": 4, "frequency_cm-1": 33, "speed_km_per_s": 4.6, "lifetime_ps": 29, "percent_of_heat": 1.6}], "heat_capacity_weighted_anharmonic_linewidth_percent_of_frequency": 4.5, "that_linewidth_without_four_phonon_scattering_percent": 2.8, "cubic_forces_at_classical_thermal_displacements_percent_of_harmonic": 29, "four_phonon_percent_of_heat_carrying_phonons_scattering": 24, "tunnelling_percent_of_conductivity": 4}, "structure": {"cell": {"a": 13.153, "b": 3.971, "c": 5.63, "beta": 115.33}, "sites": [["Cu", "2a", 0, 0, 0], ["Zn", "2a", 0.3358, 0, 0.3422], ["Ga", "2a", 0.6635, 0, 0.6838], ["Se", "2a", 0.1636, 0, 0.4212], ["Se", "2a", 0.4996, 0, 0.763], ["Se", "2a", 0.8347, 0, 0.0857]], "relaxed_in": "r²SCAN", "starting_structure": "a calculated one from the Materials Project"}, "ground_state": {"method": "r²SCAN", "program": "dft", "energy_above_hull_meV_per_atom": 15, "magnetic_order": "none"}, "notes_on_the_results": {"notes": ["The direction of the lowest principal value lies 8° from c.", "The conductivity would be 32% higher without four-phonon scattering, and 1% lower in the relaxation-time approximation.", "Our own correction for the longest sound waves, which phono3py's mesh samples poorly, gives 13% of the conductivity.", "Tunnelling isn't calculated again for the mean values without four-phonon scattering, with one isotope of each element and in grains, but is held at 0.16 W/(m K).", "By the fitted force constants, the lowest optical mode at Γ is 60 cm⁻¹, moving the atoms mostly along b, with 43% of its kinetic energy on Se (26% on Se2 and 15% on Se3), 36% on Cu and 19% on Zn; and the lowest mode of the waves that double the cell, at the zone-boundary point q = (1, 0, 0), is 43 cm⁻¹, moving the atoms mostly along b, with 50% of its kinetic energy on Se (21% on Se1 and 20% on Se2), 21% on Cu and 18% on Ga.", "At 600 K its phonons are strongly damped. Heat then also shifts their frequencies, which is left out, and can change the value by a third or more.", "A separate calculation of its harmonic spectrum, by frozen waves, found no imaginary mode at its own wavevectors."]}, "run_times": {"this_property": ["Drawing of randomly displaced supercells: 1 s on 4 vCPUs (AMD EPYC).", "r²SCAN single point, 240 runs: from 10 s (18 atoms, 45 k-points) to 71 s (30 atoms, 24 k-points) on 16 vCPUs, summing to 81 min.", "r²SCAN single point, 8 runs (18 atoms, 40 k-points): 38 to 43 s each on 4 vCPUs (AMD EPYC), summing to 5.5 min.", "r²SCAN DFPT permittivity and Born charges with their ground state (6 atoms, 320 k-points, further k-points of its own for the field's response): 58 s on 16 vCPUs (AMD EPYC).", "phono3py and FourPhonon, phonon Boltzmann transport with three-phonon scattering and randomly sampled four-phonon processes, after a fit of force constants to given forces (6 atoms, 2,210 three-phonon q-points): 6.6 min on 16 vCPUs (Intel Xeon).", "Together these used 24 vCPU-hours."]}}